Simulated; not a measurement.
{"formula": "Pr2TeS2", "space_group": "P-3m1", "property": "effective masses", "method": {"name": "r²SCAN+rVV10 without spin–orbit coupling or phonons, as the bare bands' conductivity masses, averaged over each edge's carriers at 300 K", "program": "Our DFT code and BoltzTraP2 26.3.1", "known_error": "We have no test with 4f electrons in the core, and in our tests against HSE06 with spin–orbit coupling, r²SCAN's mean masses were 8% off for the electrons of 12 semiconductors and 13% off for the holes of nine, which were mostly too light."}, "notes": ["A carrier's mass is the harmonic mean over directions.", "The distance to the next band is the least at one k-point, among the states within 0.1 eV of the edge.", "Spin–orbit coupling on its heavy atoms can change the masses markedly.", "Real 4f levels, which are left out, can lie within the gap, and then take the place of a band edge.", "The remaining notes are on the crystal's structure and ground state.", "Pr is calculated as trivalent, with its 4f electrons held in the core, so their moment and levels are left out. Its PAW file is pslibrary's, regenerated with an added f projector that was set by agreement with VASP.", "The gap in r²SCAN+rVV10 is typically 20 to 30% too narrow, by our tests.", "The ground state's values with spin–orbit coupling are our DFT code's without it, plus the changes that VASP finds in r²SCAN, since our DFT code can't add it with our PAW files that hold 4f electrons in the core."], "values": {"electron_mass_mₑ": 0.55, "electron_masses_by_direction_mₑ": {"in the ab plane": 0.48, "along c": 0.81}, "electron_density_of_states_mass_mₑ": 0.88, "effective_density_of_conduction_states_at_300_K_per_cm3": 2.1e+19, "conduction_bottom_at": "K", "distance_to_the_next_conduction_band_eV": 1.27, "hole_mass_mₑ": 0.6, "hole_masses_by_direction_mₑ": {"in the ab plane": 0.69, "along c": 0.47}, "hole_density_of_states_mass_mₑ": 0.55, "effective_density_of_valence_states_at_300_K_per_cm3": 1e+19, "valence_top_at": "Γ", "distance_to_the_next_valence_band_eV": 0.25}, "structure": {"cell": {"a": 4.671, "c": 7.784}, "sites": [["Pr", "2d", "1/3", "2/3", 0.2658], ["Te", "1a", 0, 0, 0], ["S", "2d", "1/3", "2/3", 0.6356]], "relaxed_in": "r²SCAN+rVV10", "starting_structure": "a calculated one, made by putting other elements into a structure from the Materials Project or the Crystallography Open Database and relaxing it with the learned potential PET-OMat"}, "ground_state": {"method": "r²SCAN+rVV10", "program": "our DFT code", "energy_above_hull_meV_per_atom": 0, "magnetic_order_without_4f_moments": "none"}, "run_times": {"this_property": ["Our DFT code, r²SCAN+rVV10 single point with band energies, 3 runs (5 atoms, 75 k-points): from 8 s (bands at 14 k-points) to 17 s (bands at 198 k-points) on 4 vCPUs (Intel Xeon), summing to 37 s.", "Our DFT code, r²SCAN+rVV10 single point with band energies, 3 runs (5 atoms, 75 k-points): from 7 s (bands at 256 k-points) to 8 s (bands at 320 k-points) on 16 vCPUs (Intel Xeon), summing to 22 s.", "BoltzTraP2, band interpolation and Boltzmann transport (5 atoms, 5 bands, 482 irreducible k-points): 21 s on 4 vCPUs (Intel Xeon).", "Together these used 9.7 vCPU-minutes."]}}